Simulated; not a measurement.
{"property": "formation energy and charge levels of a defect in a 2D semiconductor or insulator", "host": "monolayer GaSe (GaSe type)", "formula": "GaSe", "defect": "Se on a site of Ga", "symbol": "Se_Ga", "series": ["Atoms on a site of Ga, in monolayer GaSe, with what is put in changing", "Monolayers with Se on the site of a cation, with the host changing"], "method": "Plane-wave PAW DFT in our DFT code, on a free-standing monolayer that repeats only in its plane, with no symmetry and no vibrations. r²SCAN+rVV10 made 95 rough relaxations in a cell of 48 sites at one k-point, from different sites, remade bonds, random moves and net spins, and from the lowest neutral shapes among 120 relaxations in the learned potential PET-MAD and in another. r²SCAN+rVV10 relaxed the lowest few at each charge in the main cell of 144 sites at Γ, and HSE06, which has no dispersion here, relaxed the lowest few of those, and each charge's shape at the next. r²SCAN+rVV10 also tried HSE06's lowest. rev-vdW-DF2 relaxed only r²SCAN+rVV10's lowest, or failing that HSE06's. Each of these three functionals has its own lattice, which is held. Forces were brought under 0.025 eV/Å. The charges from −2 to +2 were tried. The screened hybrid is a single point on HSE06's structure. It is r²SCAN with a share of exact exchange that follows the sheet's calculated screening, from 13% at short range to 100% at long range. Spin–orbit coupling is only in the values that name it, which are single points with any moment along the normal. Each listed charge's lowest state in the main cell was tested by our DFT code's search for lower electronic states. A charged cell is corrected to a lone defect by our own form of the dielectric-slab correction (after Komsa and others, Phys. Rev. X 4, 031044), with r²SCAN+rVV10's static polarisabilities and the far atoms' potentials.", "lab_check_and_known_error": "This kind missed its lab check for levels, sites and ionisation energies, and passed it for the type of doping. The levels were measured by tunnelling in Mo and W dichalcogenides on substrates, while these sheets are free, and are themselves uncertain by 0.1 to 0.35 eV. With spin–orbit shifts added, HSE06's one-electron levels missed 21 measured depths by 0.30 eV on average (14% of the gap, against a mark of 10%), mostly by being shallower, and ordered 87% of clearly different pairs rightly. Its charge transition levels missed 12 by 0.29 eV (15%), the screened hybrid's by 0.27 (14%), and both ordered only 55% rightly. HSE06 had the measured type of doping in 24 of 26 cases, and the site, shape or spin in 10 of 14, some of them measured on thicker crystals, and two hosts' ionisation energies missed by 3% on average. Before doubtful measurements were set aside those were 25 of 29, 10 of 15 and, for three hosts, 6%. No formation energy was checked against a measurement. In r²SCAN+rVV10, and mostly in Mo and W dichalcogenides, a cell about twice as large moved formation energies and levels by 0.02 eV on average (under 1% of the mean energy or gap), though a shallow carrier's can move by 0.2. In that functional VASP repeated 49 formation energies to 0.02 eV on average (0.7% of their mean size), and 99 levels to under 0.01 eV (0.3% of the gap). In 59 cases from across this kind, a search with three times the starts found an HSE06 state that was over 0.1 eV lower (4% of a typical gap) at 10 of 195 charges, by up to 0.85 eV, though at none in a Mo or W dichalcogenide.", "definitions": "A defect counts as named while its guests stay near their sites and no other atom leaves its own by most of a bond. Other defects of the same atoms, such as swaps, weren't searched in full. Charge transition levels are thermodynamic, between the lowest shapes and spins found at each charge, and include the weakly screened energy of charging a sheet in vacuum. Of the band gaps, only the screened hybrid's and G₀W₀'s have that energy too, so a level just beyond another method's edge (a negative depth) can be inside a free sheet's gap. The screened hybrid's depths can be a few tenths of an eV too large, as its gap is mostly wider than G₀W₀'s and lacks spin–orbit coupling. A substrate or a dielectric would narrow the gap, and make donors and acceptors shallower. A carrier spreads over the cell if its mean weight on the outer half of the atoms is over 60% of that on all. A charge that is only such a carrier isn't counted, and a method that doesn't hold a charge has no value for its levels. A defect that is positive at mid-gap acts as a donor, and one that is negative as an acceptor, while a neutral one may still be a deep trap. There two charges are given where a level lies within 0.1 eV, and a neutral defect's spread carrier counts as given up. The screening length is 2π times the in-plane polarisability. One-electron levels are Kohn–Sham eigenvalues above that method's valence band, aligned by the far atoms with no charge correction. They're among the ten bands on either side of the last filled one, less those that spread over the cell. Without spin or spin–orbit coupling each holds two electrons. HSE06's solid reservoirs have r²SCAN+rVV10's cells, which are scaled to its own minimum unless they hold layers, chains or molecules. In a limit that is rich in one of the host's elements, the monolayer sets the other's, and no further compound is considered. A method in which the monolayer is unstable against its elements has no such limits. Heights count from the bent sheet, and nearest atoms are in Å from the defect's middle, with z along the normal. Moments are Hirshfeld's. A small v is a vacancy.", "notes": ["In HSE06 the level to the charge +2 lies well inside the valence band, and isn't listed."], "host_values": {"lattice_constants_Å": {"HSE06": [3.776], "r²SCAN+rVV10": [3.751], "rev-vdW-DF2": [3.793]}, "bonds_in_HSE06_Å": {"Ga–Ga": [2.46], "Ga–Se": [2.47]}, "band_gap_eV": {"HSE06": 2.85, "screened hybrid": 3.74, "r²SCAN+rVV10": 2.59, "rev-vdW-DF2": 1.86, "r²SCAN+rVV10 with spin–orbit coupling": 2.57, "G₀W₀ from r²SCAN, on HSE06's structure": 3.68}, "valence_band_from_the_vacuum_eV": {"HSE06": -6.31, "screened hybrid": -6.79, "r²SCAN+rVV10": -6.08, "rev-vdW-DF2": -6.02, "r²SCAN+rVV10 with spin–orbit coupling": -6.06}, "static_screening_length_in_r²SCAN+rVV10_Å": 37.5, "carriers_trapped_by_the_perfect_sheet": {"about": "In the same cells and methods, the sheet with no defect was searched for a pair of holes or of electrons that traps itself, from joined atoms and broken bonds, and in HSE06 for a single carrier, from a few distortions. A positive depth means that they are lower trapped than in the band, and a negative one that the state is metastable. No barrier to trapping was calculated, and none of this was checked against a measurement.", "states": [{"carriers": "two electrons", "structure_in_HSE06": "One Ga lies 0.44 Å inwards and 0.91 Å sideways from a site of Ga, with 2 Ga at 2.42 and 2.65 Å and 2 Se at 2.49 Å. From it, that site's other neighbours are 1 Se at 3.48 Å. One Ga lies 0.45 Å inwards and 0.92 Å sideways from a site of Ga, with 2 Ga at 2.42 and 2.65 Å and 2 Se at 2.48 and 2.50 Å. From it, that site's other neighbours are 1 Se at 3.50 Å. Those two sites are 4.51 Å apart.", "transition": "(0/-2)", "below_the_conduction_band_eV": {"HSE06": -0.55, "screened hybrid": -0.11, "r²SCAN+rVV10": -0.57}}, {"carriers": "a hole", "structure_in_HSE06": "No bond is made or broken. The largest moment is 0.08 μB, on Se.", "transition": "(+1/0)", "above_the_valence_band_eV": {"HSE06": -0.27, "screened hybrid": 0.17}}, {"carriers": "two holes", "structure_in_HSE06": "Of the host's atoms, these have drawn apart: Ga–Ga from 2.46 to 4.26 Å.", "transition": "(+2/0)", "above_the_valence_band_eV": {"HSE06": -0.57, "screened hybrid": -0.21, "r²SCAN+rVV10": -0.91}}]}, "formation_energy_eV_per_formula_unit": {"HSE06": -1.42, "r²SCAN+rVV10": -1.26, "rev-vdW-DF2": -1.06}}, "formation_energy_when_neutral_eV": {"from solid Se (P3_121) and solid Ga (Cmce)": {"HSE06": 2.92, "r²SCAN+rVV10": 2.89, "rev-vdW-DF2": 2.58}, "Ga-rich": {"HSE06": 4.34, "r²SCAN+rVV10": 4.15, "rev-vdW-DF2": 3.64}, "Se-rich": {"HSE06": 1.5, "r²SCAN+rVV10": 1.63, "rev-vdW-DF2": 1.52}}, "charge_with_the_Fermi_level_at_mid_gap": {"HSE06": "-1", "screened hybrid": "-1", "r²SCAN+rVV10": "-1", "rev-vdW-DF2": "0 or -1"}, "charges_stable_within_the_gap": {"HSE06": [1, 0, -1], "screened hybrid": [1, 0, -1, -2]}, "charge_transition_levels": [{"transition": "(+1/0)", "from_the_vacuum_eV": {"HSE06": -5.83, "screened hybrid": -5.98, "r²SCAN+rVV10": -5.93, "rev-vdW-DF2": -5.94, "r²SCAN+rVV10 with spin–orbit coupling": -5.93}, "above_the_valence_band_eV": {"HSE06": 0.48, "screened hybrid": 0.81, "r²SCAN+rVV10": 0.15, "rev-vdW-DF2": 0.08, "r²SCAN+rVV10 with spin–orbit coupling": 0.13}, "below_the_conduction_band_eV": {"HSE06": 2.37, "screened hybrid": 2.92, "r²SCAN+rVV10": 2.44, "rev-vdW-DF2": 1.79, "r²SCAN+rVV10 with spin–orbit coupling": 2.44}}, {"transition": "(0/-1)", "from_the_vacuum_eV": {"HSE06": -5.16, "screened hybrid": -5.19, "r²SCAN+rVV10": -5.1, "rev-vdW-DF2": -5.11, "r²SCAN+rVV10 with spin–orbit coupling": -5.1}, "above_the_valence_band_eV": {"HSE06": 1.15, "screened hybrid": 1.6, "r²SCAN+rVV10": 0.98, "rev-vdW-DF2": 0.91, "r²SCAN+rVV10 with spin–orbit coupling": 0.96}, "below_the_conduction_band_eV": {"HSE06": 1.69, "screened hybrid": 2.14, "r²SCAN+rVV10": 1.61, "rev-vdW-DF2": 0.95, "r²SCAN+rVV10 with spin–orbit coupling": 1.61}}, {"transition": "(-1/-2)", "from_the_vacuum_eV": {"HSE06": -3.42, "screened hybrid": -3.54, "r²SCAN+rVV10": -3.52, "rev-vdW-DF2": -3.58, "r²SCAN+rVV10 with spin–orbit coupling": -3.52}, "above_the_valence_band_eV": {"HSE06": 2.89, "screened hybrid": 3.26, "r²SCAN+rVV10": 2.57, "rev-vdW-DF2": 2.43, "r²SCAN+rVV10 with spin–orbit coupling": 2.54}, "below_the_conduction_band_eV": {"HSE06": -0.04, "screened hybrid": 0.48, "r²SCAN+rVV10": 0.02, "rev-vdW-DF2": -0.57, "r²SCAN+rVV10 with spin–orbit coupling": 0.03}}], "agreement_of_the_methods": "HSE06, r²SCAN+rVV10 and rev-vdW-DF2 agree on the sign of the formation energy from the elements, and span 0.34 eV, or 12% of the largest. HSE06, screened hybrid, r²SCAN+rVV10 and rev-vdW-DF2 agree on its charge at mid-gap, though a level lies close to there. From the vacuum, the 4 functionals' (+1/0) levels span 0.15 eV, or 5% of HSE06's gap. From the vacuum, the 4 functionals' (0/-1) levels span 0.09 eV, or 3% of HSE06's gap. From the vacuum, the 4 functionals' (-1/-2) levels span 0.16 eV, or 6% of HSE06's gap.", "states": [{"charge": 1, "method": "HSE06", "net_spin_μB": 0, "structure": "One Se lies 0.55 Å inwards and 1.03 Å sideways from a site of Ga, with 2 Se at 2.37 Å and 1 Ga at 2.66 Å. From it, that site's other neighbours are 1 Se at 3.67 Å.", "Bader_charges_e": ["Se -0.12"], "one_electron_levels_in_the_gap_eV": {"HSE06": ["0.06: filled, 73% on Se, 28% on Ga", "1.62: empty, 81% on Se, 19% on Ga", "2.41: empty, 90% on Se, 10% on Ga", "2.73: empty, 51% on Ga, 49% on Se"], "r²SCAN+rVV10 with spin–orbit coupling": ["0.11 (×2): filled", "1.02 (×2): empty", "1.70 (×2): empty", "2.33 (×2): empty", "2.48 (×2): empty"]}, "charge_correction_eV": 0.74, "nearest_atoms": ["Se 0.00 -0.51 0.61", "Se -1.80 -0.58 2.14", "Se 1.80 -0.58 2.14", "Se 0.00 2.69 2.39", "Ga 0.00 0.58 -1.82", "Ga 1.95 -2.94 1.23", "Ga -1.95 -2.94 1.23", "Ga 1.90 -2.88 -1.23", "Ga -1.90 -2.88 -1.23", "Se -1.97 -0.64 -2.38", "Se 1.97 -0.64 -2.38", "Ga -1.79 3.79 1.31", "Ga 1.79 3.79 1.31", "Se 0.00 -3.89 2.39"], "next_states_found": [{"higher_by_eV": {"HSE06": 0.07}, "net_spin_μB": 0, "structure": "One Se lies 0.22 Å inwards and 0.15 Å sideways from a site of Ga, with 2 Se at 2.37 Å and 1 Ga at 2.62 Å. From it, that site's other neighbours are 1 Se at 3.32 Å. The sheet bends by 0.2 Å across the cell."}, {"higher_by_eV": {"HSE06": 0.17}, "net_spin_μB": 0, "structure": "One Se lies 0.35 Å outwards from a site of Ga, with 3 Se at 2.57 (×2) and 2.59 Å and 1 Ga at 2.70 Å."}]}, {"charge": 0, "method": "HSE06", "net_spin_μB": 1, "structure": "One Se lies 0.37 Å inwards and 0.18 Å sideways from a site of Ga, with 1 Se at 2.36 Å and 1 Ga at 2.44 Å. From it, that site's other neighbours are 2 Se at 2.94 and 3.29 Å. The sheet bends by 0.2 Å across the cell.", "largest_moments_μB": ["Se 0.53", "Se 0.29"], "Bader_charges_e": ["Se -0.25"], "one_electron_levels_in_the_gap_eV": {"HSE06": ["0.28: up, filled, 88% on Se, 12% on Ga", "2.32: up, empty, 81% on Se, 19% on Ga", "0.31: down, filled, 87% on Se, 13% on Ga", "1.42: down, empty, 88% on Se, 12% on Ga", "2.40: down, empty, 80% on Se, 20% on Ga"], "r²SCAN+rVV10 with spin–orbit coupling": ["0.33: filled", "0.36: filled", "0.92: empty", "1.69: empty", "1.77: empty"]}, "nearest_atoms": ["Se 0.00 0.00 0.87", "Se 0.16 2.01 2.08", "Ga 0.18 0.03 -1.57", "Se 2.12 -1.25 2.47", "Se -2.12 -1.43 2.94", "Ga -3.60 -0.28 1.47", "Ga -1.86 3.16 1.12", "Ga -1.85 -3.31 1.51", "Ga 2.00 -3.40 1.31", "Ga 3.90 -0.17 1.21", "Ga 2.11 3.17 1.04", "Se -1.77 -1.23 -2.28"], "next_states_found": [{"higher_by_eV": {"HSE06": 0.01}, "net_spin_μB": 1, "structure": "One Se lies 0.56 Å inwards and 0.87 Å sideways from a site of Ga, with 2 Se at 2.36 and 2.83 Å and 1 Ga at 2.46 Å. From it, that site's other neighbours are 1 Se at 3.65 Å."}, {"higher_by_eV": {"HSE06": 0.41}, "net_spin_μB": 3, "structure": "One Se lies 0.41 Å inwards from a site of Ga, with 1 Ga at 2.41 Å and 3 Se at 2.86 Å."}]}, {"charge": -1, "method": "HSE06", "net_spin_μB": 0, "structure": "One Se lies 0.62 Å inwards and 0.65 Å sideways from a site of Ga, with 1 Ga at 2.37 Å and 1 Se at 2.37 Å. From it, that site's other neighbours are 2 Se at 3.27 and 3.62 Å. The sheet bends by 0.2 Å across the cell.", "Bader_charges_e": ["Se -0.37"], "one_electron_levels_in_the_gap_eV": {"HSE06": ["0.10 (×2): filled, 64% on Se, 36% on Ga", "0.37: filled, 85% on Se, 15% on Ga", "0.44: filled, 88% on Se, 12% on Ga", "2.78: empty, 75% on Se, 25% on Ga"], "r²SCAN+rVV10 with spin–orbit coupling": ["0.09 (×4): filled", "0.47 (×2): filled", "0.56 (×2): filled", "2.20 (×2): empty"]}, "charge_correction_eV": 0.73, "nearest_atoms": ["Se 0.00 0.00 0.62", "Se 0.64 1.77 2.05", "Ga 0.63 -0.05 -1.67", "Se 2.65 -1.36 2.68", "Se -1.67 -1.54 2.98", "Ga -3.11 -0.40 1.46", "Ga -1.30 3.02 1.12", "Se -1.32 -1.37 -2.35", "Ga -3.14 -0.30 -1.03", "Ga 2.50 -3.36 1.44", "Ga 4.30 -0.35 1.33", "Ga -1.35 -3.40 1.54", "Ga 2.56 2.98 1.02", "Ga -1.28 3.03 -1.33"]}, {"charge": -2, "method": "HSE06", "net_spin_μB": 1, "structure": "One Se lies 0.66 Å inwards and 0.53 Å sideways from a site of Ga, with 1 Ga at 2.31 Å. From it, that site's other neighbours are 3 Se at 2.90, 3.29 and 3.63 Å.", "largest_moments_μB": ["Se 0.43", "Se 0.37", "Se 0.05"], "Bader_charges_e": ["Se -0.59"], "one_electron_levels_in_the_gap_eV": {"HSE06": ["0.12: up, filled, 65% on Se, 35% on Ga", "0.19: up, filled, 66% on Se, 34% on Ga", "0.52: up, filled, 86% on Se, 14% on Ga", "0.67: up, filled, 86% on Se, 14% on Ga", "0.89: up, filled, 90% on Se, 10% on Ga", "0.04: down, filled, 65% on Se, 35% on Ga", "0.13: down, filled, 66% on Se, 35% on Ga", "0.19: down, filled, 67% on Se, 33% on Ga", "0.66: down, filled, 86% on Se, 14% on Ga", "0.77: down, filled, 86% on Se, 14% on Ga", "2.36: down, empty, 85% on Se, 15% on Ga"], "r²SCAN+rVV10 with spin–orbit coupling": ["0.00: filled", "0.06 (×2): filled", "0.12 (×2): filled", "0.21 (×2): filled", "0.60: filled", "0.71: filled", "0.81: filled", "0.89: filled", "0.97: filled", "1.85: empty"]}, "charge_correction_eV": 2.95, "nearest_atoms": ["Se 0.00 0.00 0.62", "Ga 0.46 -0.04 -1.64", "Se 0.56 2.13 2.50", "Se 2.60 -1.30 2.79", "Se -1.76 -1.45 2.98", "Ga -3.08 -0.27 1.39", "Ga -1.25 3.06 1.24", "Ga -3.17 -0.21 -1.09", "Ga 2.41 -3.22 1.43", "Ga -1.41 -3.23 1.46", "Ga 4.16 -0.23 1.38", "Ga 2.34 3.10 1.22", "Se -1.47 -1.29 -2.54"]}], "lowest_neutral_shapes_of_the_search": [{"method": "r²SCAN+rVV10, roughly, in the small cell", "above_the_lowest_eV": 0.0, "net_spin_μB": 1, "structure": "One Se lies 0.43 Å inwards and 0.21 Å sideways from a site of Ga, with 1 Se at 2.38 Å and 1 Ga at 2.42 Å. From it, that site's other neighbours are 2 Se at 2.96 and 3.25 Å. The sheet bends by 0.2 Å across the cell."}, {"method": "r²SCAN+rVV10, roughly, in the small cell", "above_the_lowest_eV": 0.02, "net_spin_μB": 1, "structure": "One Se lies 0.57 Å inwards and 0.87 Å sideways from a site of Ga, with 2 Se at 2.38 and 2.83 Å and 1 Ga at 2.43 Å. From it, that site's other neighbours are 1 Se at 3.57 Å."}, {"method": "r²SCAN+rVV10, roughly, in the small cell", "above_the_lowest_eV": 0.3, "net_spin_μB": 3, "structure": "One Se lies 0.44 Å inwards from a site of Ga, with 1 Ga at 2.40 Å and 3 Se at 2.85 (×2) and 2.87 Å."}], "run_times": ["r²SCAN+rVV10 single point in our DFT code (48 atoms): 17 s on 4 vCPUs (AMD EPYC).", "r²SCAN+rVV10 rough relaxations of the search, up to eight in turn, in our DFT code, 21 runs (48 atoms): 77 to 2,106 s each on 4 vCPUs (AMD EPYC, Intel Xeon).", "relaxations with a learned potential, and not DFT (48 atoms): 10 s on one shared H100.", "relaxations with the learned potential PET-MAD, and not DFT (48 atoms): 93 s on 16 vCPUs (AMD EPYC).", "r²SCAN+rVV10 single point in our DFT code, 7 runs (144 atoms): 60 to 459 s each on 16 vCPUs (AMD EPYC, Intel Xeon).", "r²SCAN+rVV10 relaxation in our DFT code, 12 runs (144 atoms): 120 to 466 s each on 16 vCPUs (AMD EPYC, Intel Xeon).", "HSE06 single point in our DFT code (144 atoms): 14 s on one H200.", "HSE06 relaxation in our DFT code, 7 runs (144 atoms): 335 to 2,487 s each on 16 vCPUs (AMD EPYC, Intel Xeon).", "HSE06 relaxation in our DFT code, 10 runs (144 atoms): 13 to 39 s each on one H200.", "HSE06 relaxation in our DFT code (144 atoms): 25 s on one H100.", "HSE06 search for a lower electronic state in our DFT code, 3 runs (144 atoms): 44 to 51 s each on one H100.", "r²SCAN+rVV10 search for a lower electronic state in our DFT code, 8 runs (144 atoms): 232 to 1,089 s each on 16 vCPUs (AMD EPYC, Intel Xeon).", "screened hybrid single point in our DFT code (144 atoms): 48 s on one H200.", "screened hybrid single point with a search for a lower electronic state in our DFT code, 2 runs (144 atoms): 143 to 166 s each on one H100.", "rev-vdW-DF2 single point in our DFT code (144 atoms): 47 s on 16 vCPUs (AMD EPYC).", "rev-vdW-DF2 relaxation with a search for a lower electronic state in our DFT code, 5 runs (144 atoms): 129 to 1,391 s each on 16 vCPUs (AMD EPYC, Intel Xeon).", "r²SCAN+rVV10 spin–orbit single point in our DFT code (144 atoms): 16 s on one H200.", "r²SCAN+rVV10 spin–orbit single point with a search for a lower electronic state in our DFT code, 2 runs (144 atoms): 47 to 51 s each on one H100.", "HSE06 search for a lower electronic state in our DFT code, 3 runs (144 atoms): 44 to 50 s each on one H200.", "screened hybrid single point with a search for a lower electronic state in our DFT code, 3 runs (144 atoms): 63 to 145 s each on one H200.", "r²SCAN+rVV10 spin–orbit single point with a search for a lower electronic state in our DFT code, 3 runs (144 atoms): 15 to 40 s each on one H200.", "HSE06 search for a lower electronic state in our DFT code, in which at least one calculation stopped for want of memory (144 atoms): 1,836 s on 16 vCPUs (AMD EPYC).", "HSE06 search for a lower electronic state in our DFT code (144 atoms): 1,949 s on 60 vCPUs (Intel Xeon)."]}